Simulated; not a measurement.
{"material": "amorphous SiO₂/largely crystalline HfO₂ with an oxide layer of 50% Mo and 50% Tm", "family": "dipole layers between amorphous silica and largely crystalline hafnia", "design": {"dopant": "Mo", "codopant": "Tm", "share": 50}, "added_cations_1e14_per_cm2": {"Mo": 3.63, "Tm": 3.63}, "method": "Learned potentials made this structure. NEP89 quenched the two films, and PET-MAD relaxed them, and then, with every mass set to 25 u, melted the middle of the stack at 5000 K, held it at 3200 K for 4.5 ps, cooled it to 1400 K in 9 ps and then to 100 K, and relaxed it. r²SCAN in our DFT code at 500 eV (PAW, Γ point, dipole correction) then relaxed it for up to 12 steps, towards 0.12 eV/Å. Atoms tagged 0 stayed where the potentials put them, and those tagged 2 moved as one body. The undoped stacks' and crystalline oxides' values were calculated beforehand in our DFT code, with the same PAW files. A threshold shift is the vacuum step of a blank, which is the same stack with a layer of HfO₂, less this stack's. The learned potential is poor for open 4f shells, so it melted Lu in place of Tm, and only the DFT relaxation tells the two apart. There Tm is trivalent, with its 4f electrons held in the core, so their levels are left out of the gap.", "check_against_measurements": "This method missed its check: for six elements, differences between mean shifts were 0.32 V off, where 0.25 was allowed and predicting no change gives 0.44. That supports a large change's direction, and not its size. The other quantities are unchecked. No measured shift was compared for Mo. No measured shift was compared for Tm.", "limits": "There is no silicon channel, gate metal or fixed charge, and the layer was put at the interface by hand. The potentials have no explicit long-range electrostatics. PET-MAD's energies favour large dipoles more than r²SCAN's do, so it probably exaggerates differences between layers. The slab's free faces can set its gap. The melt's height is fixed by an assumed volume for each oxide, which the added thickness mostly repeats.", "note": "This is one small glass. Its step scatters from glass to glass by 0.6 to 1.2 V, depending on the layer, so only the mean of many is a prediction. A state's shares are as our DFT code divides it among the atoms, and another division would give other shares.", "caution": "Some of these results are doubtful; see the notes after them.", "zero_of_the_shifts": "The blank only adds HfO₂ to HfO₂, which should shift nothing, yet its vacuum step lies 0.26 ± 0.05 V from that of the stack with no layer, for an unknown cause. So the zero of these shifts is unsure by about that much, and those from the blank were mostly more negative than the measured ones. This layer's mean shift is negative from the blank and positive from the stack with no layer, so the calculation doesn't show which way it moves a threshold.", "threshold_shift_of_all_cells_V": {"mean": -0.023, "standard_error": 0.073, "cells": 126, "mean_from_the_stack_with_no_layer": 0.239}, "r2SCAN": {"vacuum_step_hafnia_less_silica_eV": -1.237, "slab_gap_eV": 3.015, "highest_filled_state_shares": {"Si": 0.01, "O": 0.95, "Hf": 0.03, "Tm": 0.01, "Mo": 0.0}, "lowest_empty_state_shares": {"Si": 0.0, "O": 0.39, "Hf": 0.03, "Tm": 0.01, "Mo": 0.57}, "threshold_shift_V": -0.303, "largest_force_left_eV_per_angstrom": 0.051, "dopants": {"Mo": {"effective_coordination_number": 4.04, "oxygen_bond_angstrom": 1.775, "share_of_its_oxygens_on_Si": 0.06, "share_of_its_oxygens_on_Hf": 0.31}, "Tm": {"effective_coordination_number": 5.32, "oxygen_bond_angstrom": 2.202, "share_of_its_oxygens_on_Si": 0.05, "share_of_its_oxygens_on_Hf": 0.68}}, "Si_O_Si_bridges": 47, "oxygens_on_one_Si": 2, "O_O_bonds": 0}, "structure_from_the_learned_potentials": {"cell_angstrom": [10.5, 10.5, 31.0], "elements": "Si O Si O O O O Si Si Si O Si Si O O O O O Si O O O Si Si O O Si O O Si Si O Si O O O O O Si O O Si O O O O O Si Si O O O O Si Si O O O O O O Si Si O O O O Si O Si O O O Hf Hf O Hf Hf O Hf Hf O O O O O O O O O Hf Hf Hf O O O O O O O Hf Hf Hf Hf O O O O Hf O O O Hf O O Hf O O O O O Hf O O O O O Hf O O O O Hf O Hf Hf Hf Hf O O O O O Hf Tm Mo O Tm Mo O O O O O O O O O Mo O O O O O O Tm Tm Mo O O", "tags": "11111001000011011001110101010110000100111000010100101100000111001011101122211121121121111122211112121112121211111212221211212212111211111211122111111111111111111111111111", "positions_angstrom": [[6.331, 6.871, 10.006], [9.378, 9.481, 12.952], [1.81, 4.338, 10.94], [3.315, 1.453, 12.488], [7.205, 0.318, 10.226], [4.228, 0.771, 6.397], [3.615, 0.023, 8.752], [10.247, 6.29, 10.489], [8.544, 1.323, 6.513], [1.654, 8.799, 7.017], [7.317, 7.693, 6.494], [6.32, 3.353, 6.549], [7.952, 5.523, 12.095], [7.206, 3.035, 10.514], [10.498, 6.438, 8.938], [6.607, 5.998, 11.357], [9.052, 5.289, 10.925], [3.289, 8.769, 6.848], [4.272, 9.977, 7.367], [6.685, 8.383, 10.342], [0.615, 0.816, 12.618], [8.475, 6.791, 13.063], [1.027, 1.058, 6.228], [5.875, 3.05, 9.565], [3.034, 5.487, 8.414], [4.72, 2.203, 10.313], [7.544, 6.204, 7.137], [9.911, 7.748, 11.097], [8.376, 9.32, 8.377], [4.728, 1.354, 11.706], [7.393, 2.632, 12.088], [3.107, 3.1, 7.523], [0.102, 6.146, 7.358], [7.594, 2.522, 5.964], [7.888, 10.376, 6.097], [8.591, 1.577, 12.405], [9.104, 5.886, 6.83], [1.35, 9.315, 8.559], [1.826, 1.565, 11.858], [9.69, 0.142, 10.453], [1.035, 5.713, 11.276], [2.081, 4.222, 8.058], [1.308, 1.248, 7.834], [0.946, 4.78, 7.051], [2.177, 1.953, 5.45], [1.464, 3.149, 11.949], [8.712, 1.345, 8.157], [6.442, 9.714, 11.208], [7.343, 9.203, 7.097], [6.665, 4.953, 6.556], [5.972, 1.989, 12.593], [1.139, 9.95, 5.97], [4.935, 10.301, 11.326], [4.061, 5.46, 9.655], [8.544, 0.18, 9.281], [5.803, 9.532, 7.489], [6.145, 2.661, 8.027], [0.892, 7.412, 6.709], [7.179, 6.339, 8.716], [7.726, 4.077, 12.851], [1.388, 3.794, 9.463], [9.65, 0.381, 12.08], [2.012, 0.276, 8.945], [4.918, 3.121, 5.712], [3.358, 4.797, 10.955], [10.025, 1.533, 5.868], [1.84, 0.994, 10.355], [9.66, 7.891, 12.683], [5.345, 4.548, 9.376], [3.613, 2.255, 6.223], [4.715, 6.916, 9.802], [6.911, 9.526, 12.713], [1.973, 9.623, 23.701], [8.979, 7.951, 24.831], [0.24, 5.515, 23.223], [0.368, 8.676, 21.19], [8.979, 2.58, 22.576], [1.997, 6.329, 17.41], [8.988, 4.525, 23.728], [3.571, 4.146, 19.996], [5.372, 7.44, 20.939], [7.23, 6.706, 24.959], [5.828, 6.45, 19.281], [7.236, 1.113, 22.439], [5.477, 1.559, 24.405], [0.467, 5.301, 18.024], [9.14, 4.19, 20.241], [0.748, 7.993, 16.765], [9.028, 1.504, 20.698], [2.046, 3.597, 16.419], [3.72, 0.224, 24.238], [7.221, 0.223, 24.25], [5.476, 7.96, 24.825], [5.42, 1.343, 20.757], [3.689, 3.553, 22.231], [3.607, 8.614, 21.244], [0.296, 6.152, 21.207], [3.732, 9.146, 25.541], [8.584, 9.391, 20.726], [8.98, 1.555, 24.421], [10.444, 0.034, 20.489], [0.173, 3.763, 19.203], [3.927, 10.49, 20.571], [3.74, 5.518, 23.221], [7.298, 6.385, 21.307], [1.978, 1.559, 24.403], [5.856, 9.306, 20.473], [1.968, 7.052, 23.024], [6.881, 6.53, 17.533], [3.473, 0.973, 22.326], [0.394, 0.981, 22.348], [6.274, 8.59, 17.676], [1.93, 2.621, 22.656], [5.49, 4.532, 23.718], [10.212, 9.925, 18.476], [0.219, 0.221, 24.248], [5.47, 7.051, 23.019], [3.729, 6.704, 24.962], [3.28, 5.306, 18.484], [0.225, 9.141, 25.55], [4.71, 2.614, 16.033], [7.221, 0.398, 20.415], [7.219, 9.144, 25.55], [7.342, 0.908, 18.519], [1.989, 4.529, 23.72], [0.23, 6.7, 24.968], [7.285, 3.644, 22.136], [7.244, 5.516, 23.221], [0.198, 3.541, 22.411], [3.544, 2.562, 18.614], [0.464, 7.514, 13.567], [5.478, 9.624, 23.689], [9.421, 8.388, 17.272], [1.956, 0.091, 19.907], [8.728, 1.245, 17.185], [9.136, 7.45, 20.891], [5.535, 2.626, 22.442], [1.976, 7.955, 24.83], [3.644, 6.023, 21.189], [7.323, 4.6, 17.714], [1.762, 3.296, 20.44], [8.982, 7.048, 23.023], [8.973, 9.619, 23.704], [1.942, 7.459, 20.958], [6.432, 3.778, 15.809], [3.157, 2.387, 16.878], [2.956, 6.086, 15.581], [7.175, 4.621, 19.874], [4.536, 6.246, 14.693], [3.536, 6.838, 13.134], [7.908, 2.358, 15.875], [5.27, 4.795, 14.048], [5.565, 7.7, 14.672], [8.742, 9.973, 16.154], [5.621, 10.314, 15.665], [3.565, 8.45, 16.777], [10.221, 2.228, 18.082], [8.08, 7.401, 16.105], [4.926, 9.515, 17.075], [2.633, 9.318, 14.282], [4.23, 10.436, 18.459], [2.442, 0.771, 16.59], [2.082, 7.698, 18.982], [2.155, 8.867, 11.633], [5.421, 3.791, 20.503], [1.833, 9.639, 17.89], [7.242, 9.089, 14.693], [2.218, 8.132, 13.152], [8.662, 7.247, 18.861], [5.478, 5.781, 16.35]]}, "structure_after_r2SCAN": {"cell_angstrom": [10.5, 10.5, 31.0], "elements": "Si O Si O O O O Si Si Si O Si Si O O O O O Si O O O Si Si O O Si O O Si Si O Si O O O O O Si O O Si O O O O O Si Si O O O O Si Si O O O O O O Si Si O O O O Si O Si O O O Hf Hf O Hf Hf O Hf Hf O O O O O O O O O Hf Hf Hf O O O O O O O Hf Hf Hf Hf O O O O Hf O O O Hf O O Hf O O O O O Hf O O O O O Hf O O O O Hf O Hf Hf Hf Hf O O O O O Hf Tm Mo O Tm Mo O O O O O O O O O Mo O O O O O O Tm Tm Mo O O", "tags": "11111001000011011001110101010110000100111000010100101100000111001011101122211121121121111122211112121112121211111212221211212212111211111211122111111111111111111111111111", "positions_angstrom": [[6.323, 6.897, 9.992], [9.389, 9.502, 12.964], [1.806, 4.353, 10.932], [3.31, 1.519, 12.478], [7.173, 0.368, 10.157], [4.228, 0.771, 6.397], [3.615, 0.023, 8.752], [10.257, 6.312, 10.488], [8.544, 1.323, 6.513], [1.654, 8.799, 7.017], [7.317, 7.693, 6.494], [6.32, 3.353, 6.549], [7.98, 5.56, 12.09], [7.224, 3.068, 10.513], [10.498, 6.438, 8.938], [6.643, 6.063, 11.359], [9.074, 5.297, 10.924], [3.289, 8.769, 6.848], [4.272, 9.977, 7.367], [6.641, 8.428, 10.266], [0.623, 0.821, 12.604], [8.537, 6.808, 13.058], [1.027, 1.058, 6.228], [5.892, 3.069, 9.564], [3.034, 5.487, 8.414], [4.733, 2.236, 10.313], [7.544, 6.204, 7.137], [9.899, 7.774, 11.071], [8.376, 9.32, 8.377], [4.728, 1.404, 11.71], [7.405, 2.669, 12.086], [3.107, 3.1, 7.523], [0.102, 6.146, 7.358], [7.594, 2.522, 5.964], [7.888, 10.376, 6.097], [8.606, 1.616, 12.396], [9.104, 5.886, 6.83], [1.35, 9.315, 8.559], [1.82, 1.597, 11.845], [9.667, 0.136, 10.466], [1.056, 5.747, 11.264], [2.081, 4.222, 8.058], [1.308, 1.248, 7.834], [0.946, 4.78, 7.051], [2.177, 1.953, 5.45], [1.433, 3.175, 11.944], [8.712, 1.345, 8.157], [6.419, 9.761, 11.127], [7.343, 9.203, 7.097], [6.665, 4.953, 6.556], [5.982, 2.034, 12.593], [1.139, 9.95, 5.97], [4.921, 10.35, 11.323], [4.067, 5.459, 9.651], [8.544, 0.18, 9.281], [5.803, 9.532, 7.489], [6.145, 2.661, 8.027], [0.892, 7.412, 6.709], [7.179, 6.339, 8.716], [7.733, 4.116, 12.858], [1.38, 3.804, 9.458], [9.646, 0.399, 12.086], [2.012, 0.276, 8.945], [4.918, 3.121, 5.712], [3.362, 4.777, 10.94], [10.025, 1.533, 5.868], [1.838, 1.024, 10.343], [9.702, 7.922, 12.665], [5.365, 4.568, 9.372], [3.613, 2.255, 6.223], [4.707, 6.918, 9.805], [6.965, 9.586, 12.598], [1.878, 9.637, 23.515], [8.884, 7.965, 24.645], [0.144, 5.529, 23.037], [0.291, 8.691, 20.985], [8.878, 2.59, 22.385], [1.936, 6.377, 17.214], [8.893, 4.539, 23.542], [3.464, 4.171, 19.824], [5.285, 7.45, 20.75], [7.134, 6.72, 24.773], [5.785, 6.483, 19.087], [7.141, 1.116, 22.258], [5.382, 1.573, 24.219], [0.359, 5.434, 17.83], [9.07, 4.243, 20.08], [0.743, 8.077, 16.593], [8.927, 1.528, 20.509], [2.006, 3.728, 16.272], [3.625, 0.238, 24.052], [7.126, 0.237, 24.064], [5.381, 7.974, 24.638], [5.342, 1.36, 20.555], [3.59, 3.571, 22.051], [3.522, 8.632, 21.091], [0.227, 6.168, 21.011], [3.636, 9.16, 25.355], [8.51, 9.411, 20.556], [8.884, 1.569, 24.235], [10.366, 0.062, 20.314], [0.093, 3.875, 19.013], [3.848, 10.5, 20.405], [3.644, 5.532, 23.035], [7.208, 6.405, 21.127], [1.883, 1.573, 24.217], [5.77, 9.313, 20.293], [1.873, 7.066, 22.838], [6.866, 6.581, 17.358], [3.407, 0.996, 22.146], [0.299, 0.991, 22.164], [6.196, 8.622, 17.46], [1.831, 2.643, 22.48], [5.394, 4.546, 23.532], [10.167, 10.006, 18.292], [0.123, 0.235, 24.062], [5.375, 7.066, 22.833], [3.634, 6.718, 24.776], [3.183, 5.357, 18.327], [0.13, 9.155, 25.364], [4.667, 2.716, 15.904], [7.138, 0.403, 20.231], [7.124, 9.158, 25.364], [7.274, 0.877, 18.325], [1.893, 4.543, 23.534], [0.134, 6.714, 24.782], [7.186, 3.652, 21.944], [7.149, 5.53, 23.035], [0.099, 3.546, 22.263], [3.438, 2.6, 18.452], [0.557, 7.586, 13.479], [5.383, 9.638, 23.503], [9.415, 8.435, 17.117], [1.884, 0.126, 19.755], [8.69, 1.278, 17.032], [9.06, 7.474, 20.72], [5.433, 2.627, 22.242], [1.88, 7.969, 24.644], [3.555, 6.045, 21.001], [7.296, 4.648, 17.526], [1.645, 3.366, 20.273], [8.887, 7.062, 22.837], [8.878, 9.633, 23.518], [1.869, 7.481, 20.754], [6.423, 3.838, 15.594], [3.091, 2.479, 16.705], [2.958, 6.202, 15.392], [7.082, 4.637, 19.692], [4.534, 6.307, 14.498], [3.593, 6.889, 12.899], [7.87, 2.373, 15.71], [5.228, 4.832, 13.863], [5.572, 7.756, 14.465], [8.735, 10.015, 16.006], [5.609, 10.426, 15.495], [3.514, 8.602, 16.507], [10.144, 2.33, 17.914], [8.08, 7.449, 15.95], [4.886, 9.616, 16.878], [2.785, 9.423, 13.954], [4.126, 10.471, 18.291], [2.36, 0.881, 16.375], [2.076, 7.761, 18.787], [2.132, 8.857, 11.381], [5.314, 3.814, 20.325], [1.821, 9.722, 17.712], [7.238, 9.148, 14.584], [2.283, 8.184, 12.924], [8.61, 7.308, 18.695], [5.474, 5.85, 16.151]]}, "notes_on_the_results": {"known_limit": "Where our DFT code holds a lanthanide's 4f shell in the core, it uses pslibrary's PAW files with an added f projector. That projector was set by agreement with VASP, so a repeat in VASP isn't wholly independent. "}, "run_times": ["melt and quench of 2 cells with the learned potential PET-MAD, 64 runs (170 atoms): 2,460 to 6,256 s each on 4 vCPUs (AMD EPYC, Intel Xeon).", "r²SCAN relaxation in our DFT code, 127 runs (170 atoms): 142 to 1,276 s each on 16 vCPUs (AMD EPYC, Intel Xeon).", "HSE06 single point in our DFT code, 4 runs (170 atoms): 620 to 1,234 s each on 16 vCPUs (AMD EPYC, Intel Xeon)."]}